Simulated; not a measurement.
{"step": "Ir(CO)* → Ir* + CO*", "covered_by": "CO*, 6 in the cell, or 5.8 a nm²", "face": "Ir(111)", "about": "Part of a network of reactions for the thermal atomic layer deposition of Ir on itself. The slab was cut from the crystal at rev-vdW-DF2's lattice (a = 3.859 Å), and is 11.1 Å thick, with its lowest 67% of atoms held. In rev-vdW-DF2's tests of this slab with Cl, CO and an adatom, a finer k-mesh than the energies' moved an energy of adsorption by up to 0.02 eV (1.0%), a wider cell (where the site was the same) by 0.05 eV (2.3%), and more held layers by 0.06 eV (2.9%), where the percentages are of those energies' mean size.", "method": "Plane-wave PAW DFT in our DFT code. rev-vdW-DF2 made the structures and vibrations, from starts that learned potentials proposed, and r²SCAN+rVV10, optB88-vdW and RPBE are single points on those structures. optB88-vdW is close kin to rev-vdW-DF2, so their agreement shows little. RPBE has no dispersion, so it binds large fragments too weakly, to the slab and to each other. A star marks what is adsorbed. Energies are electronic, with no zero-point energy unless they say so. PET-MAD ran with D3 dispersion. The slab is Ir96, with its lowest 64 atoms held, in a cell of 1.03 nm² by 27.5 Å, with a dipole correction. Its k-mesh is 2×2 shifted for structures and 3×3 shifted for energies, which are extrapolated from a Gaussian smearing of 0.2 eV. Each energy had a search for lower electronic states. rev-vdW-DF2's also tested for a magnet, and the other methods have spin only where it found one. In a bond or a structure the slab's atoms are marked (s) and the layer's (l), and z is from the slab's highest atom under the layer alone. Atoms count as bonded within 1.22 times the sum of their covalent radii plus 0.1 Å, and hollows of different stacking aren't told apart. Wavenumbers are with the slab held still, so by the reduced mass the stretch of a bond to one of its atoms is too low, by up to about half where that atom is much the lighter. The layer is held still too, so the stretch of a heavy atom's bond to one of its light atoms can be several times too low. The layer's copies are spectators, and whatever the equation names is added to them. Every structure has that same count, which stay whole on the slab but are arranged anew, and its energy is taken against the layer alone, as its own search arranged it, which needn't be the lowest way. What is added can squeeze the spectators into the rest of a small cell, which can cost more than on a wide face at this coverage. Only a metal atom that is added, bare or in a complex, may bond to spectators, and not if one of its ligands is their like. Any other bond to one counts as another species, and so as another step. Whether such a layer would form, or last at a process's temperature, isn't tested here. Each reactant and product is at its lowest found, in a cell of its own with the whole layer.", "the_layer_alone_in_rev-vdW-DF2": {"copies_by_their_bonds": {"C to 1 Ir": 6}}, "search": "The learned potential PET-MAD began 18 scans and 40 guesses with the bonds half made, tried tops in 64 further arrangements of the spectators, and refined the lowest. DFT tried 3 of its lowest paths, and a lower one may exist. Moves between sites, of the spectators too, are taken to be faster than the step.", "known_errors": ["Against 15 barriers of small molecules on Ru, Rh, Ir and NiAl, derived from measurements (three are those of functionals that match molecular beams, one of them RPBE), the mean absolute error was 0.41 eV (46% of the mean size) in rev-vdW-DF2, 0.50 (55%) in r²SCAN+rVV10, 0.35 (39%) in optB88-vdW and 0.16 (18%) in RPBE. On average rev-vdW-DF2 put the 7 from the gas 0.56 eV (77%) too low, the 5 splittings on the surface 0.29 eV (31%) too low and the 3 recombinations 0.28 eV (22%) too high. In rev-vdW-DF2, 29 differences between them of over 0.2 eV (0.87 on average) were 58% off, and 86% had the right sign. So rev-vdW-DF2 missed our pass mark (0.2 eV and 25%, with differences under 50% off and 85% right in sign). RPBE met it. Trends between faces are barely tested. No measured case had a halogen, a precursor or a large ligand, or was on Mo or a silicide.", "In all 26 whole reactions that were checked against tabulated enthalpies (of metal halides, carbonyls and RuO₄), all four methods put the way from the gaseous precursor to the film too far uphill, by a mean 1.6 to 1.9 eV a molecule (47% to 57% of the mean size). Their spread doesn't show this error, and how it's shared among the steps is unknown.", "That check is of clean faces. Among spectators only two values were checked, water's binding among O on Ru and CO's barrier to burning among O on Rh (with 0.44 of a layer, against the measured 0.5), and the mean absolute error was 0.18 eV (20% of the mean size) in rev-vdW-DF2, 0.33 (37%) in r²SCAN+rVV10, 0.18 (21%) in optB88-vdW and 0.27 (30%) in RPBE. These are too few for a pass.", "A lower arrangement may exist. A fragment that is no step's reactant has seldom had such a start.", "Of 161 random states and tops on covered faces, a search twice as long from another seed found one lower by over 0.1 eV for 29 (18%), by 1.12 eV at most, and only a higher one for 25. It found one for 1 of the 2 that had none.", "In 14 random cases with no spin in the narrower cells, VASP's r²SCAN+rVV10 gave the saddles' heights over their two ends within 0.008 eV of this program's on average (1.0% of their mean size), and 0.04 eV at worst."], "outcome": "The top is a saddle that was converged on DFT's forces, with a negative curvature along its mode. DFT relaxations from its two sides gave the structures before and after it. Those could stop at 0.05 eV/Å, so either may be a shelf and no true minimum.", "top_above_the_reactants_eV": {"covered": {"rev-vdW-DF2": 0.83, "r²SCAN+rVV10": 0.81, "optB88-vdW": 0.87, "RPBE": 1.12, "range": "0.31 eV, 34% of their mean size (0.06 eV without RPBE)"}, "clean": {"rev-vdW-DF2": 0.48, "r²SCAN+rVV10": 0.45, "optB88-vdW": 0.52, "RPBE": 0.73}}, "rise_of_the_top_from_the_clean_face_eV": {"rev-vdW-DF2": 0.59, "r²SCAN+rVV10": 0.58, "optB88-vdW": 0.54, "RPBE": 0.87, "range": "0.33 eV, 51% of their mean size (0.05 eV without RPBE)", "signs": "agree"}, "rates": {"about": "By transition-state theory, at kT/h over the highest in free energy of the top and the two sides, with no tunnelling, diffusion or count of equivalent paths. Where two fragments meet, a constant is per site, and is to be multiplied by both coverages. The adsorbate's atoms vibrate harmonically on a rigid slab, with imaginary modes and those under 50 cm⁻¹ raised to that, which understates the entropy of what is loosely bound. They leave out the layer's own vibrations and the entropy of its arrangements. The products apart have no energy here, so no rise to them is counted.", "°C": [200, 300, 400], "forward": {"rev-vdW-DF2_zero_point_change_to_the_top_eV": -0.02, "rev-vdW-DF2_prefactor_over_the_top_at_300_°C_per_s": "1.3e+12", "log10_rate_constant_per_s": {"rev-vdW-DF2": [3.5, 5.0, 6.1], "r²SCAN+rVV10": [3.7, 5.2, 6.2], "optB88-vdW": [3.1, 4.7, 5.8], "RPBE": [0.4, 2.4, 3.9], "range": [3.3, 2.8, 2.3], "range_without_RPBE": [0.6, 0.5, 0.4]}}}, "in_rev-vdW-DF2": {"apart": {"Ir(CO)*": "Ir to 3 Ir", "CO*": "C to 1 Ir"}, "along_the_path": {"before": {"eV_against_the_top_on_the_structures_mesh": -0.22, "parting_Ir1–C2_Å": 2.01, "bonded": "Ir to 3 Ir; C to 1 Ir"}, "top": {"eV_against_the_top_on_the_structures_mesh": 0.0, "parting_Ir1–C2_Å": 2.52, "bonded": "Ir to 3 Ir; C to 1 Ir"}, "after": {"eV_against_the_top_on_the_structures_mesh": -0.06, "parting_Ir1–C2_Å": 3.1, "bonded": "Ir to 3 Ir; C to 1 Ir"}}, "at_the_top": {"bonds_to_the_slab_Å": {"Ir1–Ir(s)": [2.48, 2.52, 2.57], "C2–Ir(s)": [1.86]}, "own_bonds_Å": {"C2–O3": 1.18}, "bader_charge_e": -0.18, "bader_charges_e": {"Ir1": 0.04, "C2": 0.88, "O3": -1.09}, "work_function_eV": {"the_layer_alone": 6.11, "with_it": 5.93}, "wavenumbers_cm-1": "127i 77 82 117 155 217 452 453 1831", "to_the_nearest_spectators_Å": ["C2–C(l) 3.01", "C2–C(l) 3.04", "C2–C(l) 3.27"], "structure_Å": "Ir1 0.00 0.00 1.77; C2 -2.18 -1.27 1.77; O3 -2.05 -1.18 2.94; Ir(s) 0.20 -1.55 -0.21; Ir(s) -1.19 0.86 -0.23; Ir(s) 1.50 0.81 -0.15; Ir(s) -2.56 -1.51 -0.04; C(l) -4.30 0.86 1.80; C(l) -0.85 -4.01 1.80; C(l) -4.18 -3.85 1.83"}}, "notes": ["Ir* is bonded to a spectator, which the reactant and the top weren't allowed to be. So the two sides aren't alike, and no energy or rate is taken from the products."], "run_times": ["a search for a fragment's layers with the learned potential PET-MAD (136 atoms): 3,047 s on 16 vCPUs (AMD EPYC).", "anneals by molecular dynamics, and relaxations with a learned potential, and not DFT (108 atoms): 97 s on one shared H100.", "relaxations with a learned potential, and not DFT (108 atoms): 1 s on one shared H100.", "rev-vdW-DF2 relaxation of a slab in our DFT code, 5 runs (108 atoms): 97 to 222 s each on 16 vCPUs (AMD EPYC, Intel Xeon).", "rev-vdW-DF2 single point on a slab in our DFT code, with a search for lower electronic states, 3 runs (108 to 111 atoms): 54 to 2,251 s each on 16 vCPUs (AMD EPYC, Intel Xeon).", "a search for a fragment's poses with the learned potential PET-MAD (99 atoms): 479 s on 16 vCPUs (AMD EPYC).", "a search for a step's saddles with the learned potential PET-MAD, 2 runs (99 to 111 atoms): 903 to 1,944 s each on 16 vCPUs (AMD EPYC).", "a search for a fragment's poses among spectators with the learned potential PET-MAD (111 atoms): 305 s on 16 vCPUs (Intel Xeon).", "rev-vdW-DF2 search for a saddle and its ends in our DFT code, with the learned potential PET-MAD choosing the steps (111 atoms): 1,574 s on 16 vCPUs (AMD EPYC).", "r²SCAN+rVV10 single point on a slab in our DFT code, with a search for lower electronic states, 2 runs (108 to 111 atoms): 230 to 374 s each on 16 vCPUs (AMD EPYC).", "optB88-vdW single point on a slab in our DFT code, with a search for lower electronic states, 2 runs (108 to 111 atoms): 79 to 296 s each on 16 vCPUs (AMD EPYC, Intel Xeon).", "RPBE single point on a slab in our DFT code, with a search for lower electronic states, 2 runs (108 to 111 atoms): 45 to 75 s each on 16 vCPUs (AMD EPYC).", "rev-vdW-DF2 force constants of an adsorbate by finite differences in our DFT code (111 atoms): 480 s on 16 vCPUs (AMD EPYC)."]}